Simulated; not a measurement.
{"formula": "MnPd2Au9", "space_group": "P4/mmm", "property": "plasma frequency and Fermi velocity", "method": {"name": "r²SCAN", "program": "The DFT code and BoltzTraP2 26.3.1", "known_error": "In our tests on 28 metals, its plasma frequencies missed the measured ones by 13% in the median and were mostly too high, most of all in the magnets Fe and FeSn, at 1.7 and 2.6 times the measured."}, "notes": ["BoltzTraP2 interpolated the bands from 1683 irreducible k-points. The sums over the Fermi surface are at 300 K, without spin–orbit coupling. The plasma frequency is Drude's, unscreened. All electrons are taken to have one mean free path λ, which isn't calculated. Correlations that make electrons heavier are left out.", "These are the figures of the magnetic order that is given, and can change much with that order.", "The remaining notes are on the crystal's structure and ground state.", "r²SCAN can give a metal moments that are too large, or that the real one lacks, and can choose the wrong order."], "structure": {"cell": {"a": 4.09, "c": 12.11}, "sites": [["Mn", "1a", 0, 0, 0], ["Pd", "2g", 0, 0, 0.3337], ["Au", "1c", 0.5, 0.5, 0], ["Au", "2e", 0, 0.5, 0.5], ["Au", "2h", 0.5, 0.5, 0.3337], ["Au", "4i", 0, 0.5, 0.1659]], "relaxed_in": "r²SCAN", "starting_structure": "a calculated one from the Alexandria database"}, "values": {"plasma_frequency_eV": 5.71, "rms_fermi_velocity_1e5_m_per_s": 8.0, "resistivity_times_mean_free_path_1e-16_ohm_m2": 13.4, "lowest_plasma_frequency_eV": 5.41, "highest_plasma_frequency_eV": 5.86, "resistivity_times_mean_free_path_along_best_axis_1e-16_ohm_m2": 12.9, "resistivity_times_mean_free_path_along_worst_axis_1e-16_ohm_m2": 14.7, "spin_polarisation_of_current_percent": 20}, "ground_state": {"method": "r²SCAN", "program": "dft", "energy_above_hull_meV_per_atom": 24, "magnetic_order": "ferromagnetic"}, "notes_on_the_results": {"notes": ["The plasma frequency is 5.86 eV in the ab plane and 5.41 along c, with a root mean square of 5.71.", "The resistivity times λ is 12.9 × 10⁻¹⁶ Ω m² in the ab plane and 14.7 along c, with a harmonic mean of 13.4.", "The mean plasma frequency is 4.42 eV for the majority spin and 3.62 eV for the minority spin, which add in squares. In these sums the two spins have 0.14 and 0.19 states per eV and atom, with root-mean-square velocities of 9.47 and 6.69 × 10⁵ m/s. With one relaxation time, the current's spin polarisation is 20%, in favour of the majority spin."]}, "run_times": {"this_property": ["r²SCAN single point with band energies, 14 runs (12 atoms, 576 k-points, spin-polarised): from 25 s (bands at 50 k-points) to 64 s (bands at 320 k-points) on 16 vCPUs (AMD EPYC), summing to 12 min.", "BoltzTraP2, band interpolation and Boltzmann transport, 5 runs (12 atoms): from 17 s (15 bands, 50 irreducible k-points) to 34 s (16 bands, 1,683 irreducible k-points) on 4 vCPUs (AMD EPYC), summing to 2.1 min.", "Together these used 3.2 vCPU-hours."]}}